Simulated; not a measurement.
{"formula": "Na4PmTb3S8", "space_group": "R-3m", "property": "band gap", "method": {"name": "HSE06, without phonons or spin–orbit coupling", "program": "our DFT code", "known_error": "In our tests on six semiconductors with 4f electrons in the core, HSE06's gap was narrower than the measured one, mostly an edge of absorption, by 0.35 eV on average and by up to 0.6."}, "notes": ["Whether the gap is direct is left open, since the calculated cell is nearly 4 copies of a smaller one, whose bands it folds together.", "Real 4f levels can lie within the gap, and absorb light below it.", "The remaining notes are on the crystal's structure and ground state.", "Pm and Tb are calculated as trivalent, with their 4f electrons held in the core, so those moments and levels are left out. Their PAW files are pslibrary's, regenerated with an added f projector that was set by agreement with VASP."], "structure": {"cell": {"a": 8.033, "c": 19.873}, "sites": [["Na", "3a", 0, 0, 0], ["Na", "9e", 0.5, 0, 0], ["Pm", "3b", 0, 0, 0.5], ["Tb", "9d", 0.5, 0, 0.5], ["S", "6c", 0, 0, 0.2428], ["S", "18h", 0.1641, 0.8359, 0.0896]], "relaxed_in": "r²SCAN", "starting_structure": "a calculated one from the Alexandria database"}, "values": {"band_gap_eV": 3.14, "gap_type": null, "least_direct_gap_eV": null}, "ground_state": {"method": "r²SCAN", "program": "our DFT code", "energy_above_hull_meV_per_atom": 2, "band_gap_eV": 2.6, "magnetic_order_without_4f_moments": "none"}, "run_times": {"this_property": ["Our DFT code, HSE06 single point with band energies (16 atoms, 3×3×3 k-mesh, bands at 3 k-points): 96 s on 16 vCPUs (Intel Xeon)."]}}